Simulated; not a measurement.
{"formula": "NaI", "space_group": "Fm-3m", "property": "relaxed structure and ground state", "method": {"name": "B3LYP", "program": "dft", "in_general": "The crystal is relaxed with density functional theory in a plane-wave PAW code, using B3LYP, a hybrid functional that was fitted to molecules, with a fifth of exact exchange, with spin. DFT starts from a learned potential's guess (PET-MAD or PET-OMat) where that lies near the starting structure, and from the starting structure too where the guess goes far. A few collinear magnetic orders are tried wherever a moment survives, and the relaxation keeps the starting symmetry unless such an order lowers it. All this is at 0 K, for perfectly ordered crystals, without zero-point energy, spin–orbit coupling, a Hubbard U or long-range dispersion forces. Here r²SCAN relaxes each crystal first and searches its magnetic orders. B3LYP then relaxes it again on a coarser k-mesh, and its energy is corrected to the usual mesh by the change that r²SCAN shows between the two. In HSE06, where we tested it, that leaves an error of about 2 meV per atom in an insulator, and up to 20 in a metal. Where both functionals give a crystal no moments and a gap of over 0.15 eV, and r²SCAN shows that the coarser mesh displaces its structure, that is corrected in the same way.", "caveats": ["Spin–orbit coupling, which is left out, may narrow this gap. In our tests on 207 iodides, pooled over methods from PBE and r²SCAN to hybrids and G₀W₀, it took 0.2 eV off the gap in the median, and up to 0.5."]}, "structure": {"cell": {"a": 6.586}, "sites": [["Na", "4a", 0, 0, 0], ["I", "4b", 0.5, 0.5, 0.5]], "relaxed_in": "B3LYP", "starting_structure": "a measured one from the Crystallography Open Database", "before_relaxation": {"space_group": "Fm-3m", "cell": {"a": 6.473}, "sites": [["Na", "4a", 0, 0, 0], ["I", "4b", 0.5, 0.5, 0.5]]}}, "values": {"volume_Å3_per_atom": 35.7, "density_g_per_cm3": 3.49, "formation_energy_eV_per_atom": -1.481, "band_gap_eV": 4.91, "least_direct_gap_eV": 4.91, "magnetic_order": "none"}, "measured": ["Measured at an unlisted temperature: a = 6.473 Å (Wyckoff, Crystal Structures, volume 1, 1963; COD 9008681). The relaxed volume is 5.3% larger."], "notes_on_the_results": {"notes": ["Relaxed NaI: space group Fm-3m, 2 atoms in the primitive cell, 35.70 Å³ per atom, 3.49 g/cm³", "Neighbours: Na has 6 I at 3.29 Å [NaI₆ octahedron]. I has 6 Na at 3.29 Å.", "Formation energy: −1.481 eV per atom, from bcc Na (space group Im-3m) and solid I₂ (space group Cmce).", "Magnetism: no moments.", "r²SCAN had relaxed the crystal to 33.71 Å³ per atom.", "Band gap (B3LYP): 4.91 eV, direct, at Γ. Spin–orbit coupling, which is left out, may narrow this gap. In our tests on 207 iodides, pooled over methods from PBE and r²SCAN to hybrids and G₀W₀, it took 0.2 eV off the gap in the median, and up to 0.5. On this structure r²SCAN's gap is 4.28 eV, and direct."]}, "run_times": {"this_calculation": ["r²SCAN single point, 4 runs (2 atoms): from 1 s (8×8×8 k-mesh) to 3 s (5×5×5 k-mesh, spin-polarised) on 4 vCPUs, summing to 6 s.", "r²SCAN relaxation (2 atoms, 5×5×5 k-mesh, 4 steps): 2 s on 4 vCPUs (Intel Xeon 6975P-C).", "B3LYP relaxation (2 atoms, 4×4×4 k-mesh, 4 steps): 7 s on 16 vCPUs (Intel Xeon).", "r²SCAN single point with band energies, 2 runs (2 atoms, 5×5×5 k-mesh): 1 s (bands at 2 k-points) and 2 s (bands at 47 k-points) on 4 vCPUs (Intel Xeon 6975P-C).", "B3LYP single point (2 atoms, 4×4×4 k-mesh): 2 s on 16 vCPUs (Intel Xeon).", "Together these used 3.1 vCPU-minutes."]}}